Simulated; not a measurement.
{"formula": "AgI", "space_group": "P6_3mc", "property": "lattice thermal conductivity", "of": {"temperature_K": 300}, "method": {"name": "the phonons' Boltzmann equation with three-phonon, four-phonon and isotope scattering, and wave-like tunnelling between branches, on forces from r²SCAN+rVV10", "program": "The DFT code, phono3py 4.13 and FourPhonon 1.3, with our own scripts for the force constants", "known_error": "In our tests near 300 K, some in PBEsol, crystals that were too anharmonic for this method or had imaginary modes came out at 0.3 to 4 times the measured value."}, "notes": ["Wavevectors q are in the reciprocal axes of the conventional cell.", "The values leave out spin–orbit coupling.", "The remaining notes are on the crystal's structure and ground state.", "A real form can lie above another if it is made at high pressure or temperature. DFT can also misrank two forms, as r²SCAN puts rutile above anatase, and hcp Co above bcc.", "r²SCAN+rVV10 puts Cu's and Ag's filled d levels too high, so such a compound's gap is typically 1 to 2 eV too narrow, and can close.", "With spin–orbit coupling a gap in r²SCAN+rVV10 is usually too narrow, so it needn't be nearer the real one than the gap without."], "caution": "Some of these results are doubtful; see the notes after them.", "values": {"conductivity_W_per_m_K": null}, "structure": {"cell": {"a": 4.605, "c": 7.539}, "sites": [["Ag", "2b", "1/3", "2/3", 0], ["I", "2b", "1/3", "2/3", 0.3742]], "relaxed_in": "r²SCAN+rVV10", "starting_structure": "a measured one from the Crystallography Open Database"}, "ground_state": {"method": "r²SCAN+rVV10", "program": "dft", "energy_above_hull_meV_per_atom": 22, "magnetic_order": "none"}, "notes_on_the_results": {"notes": ["The conductivity isn't settled, since in displacements as large as thermal motion's at 300 K the cubic forces are 37.0% of the harmonic ones, and we trust force constants of the lattice at rest only up to 30%. The fitted force constants give no imaginary phonon.", "Its phonons' widths are on average 27.3% of their frequencies, counting none as over 100%, where we trust this perturbation theory only up to 8%. Without four-phonon scattering, whose calculated rates are unsure once they are so high, the mean width would be 6.7%. The solution itself came to 0.28 W/(m K), as a mean over directions. That and the figures below may be far off, and count as no values. In our tests, crystals that were too anharmonic mostly came out at 0.4 to 0.9 times their measured conductivities, but CuI at 4 times. The force constants were fitted to the forces in 108 randomly displaced supercells, with Born charges found by perturbation theory with r²SCAN.", "By direction, the solution came to 0.27 W/(m K) in the plane of a and b, and 0.30 along c.", "The heat capacity is 1.18 MJ/(m³ K). In displacements as large as classical thermal motion's, the cubic forces are 37% of the harmonic ones. The strongest bonds set that figure, which says little of a loosely held atom. Over all the modes, most of which carry little heat, the phonons' widths are on average 27.3% of their frequencies, and would be 6.7% without four-phonon scattering. Four-phonon collisions make 66% of the scattering of those that carry the heat.", "Half of the heat is carried by phonons below 22 cm⁻¹, and nine tenths below 72, in a spectrum that reaches 127 and whose widest gap runs from 88 to 105. Half is carried by free paths of over 1.5 nm, in modes that hold 4.0% of the heat capacity. Half is carried by phonons that are faster than 1.0 km/s, and half by those that live longer than 1.1 ps. These medians follow whichever modes still carry the heat, so more scattering can raise them.", "By frequency, in steps of 10 cm⁻¹ from zero, the shares of the heat are 20, 23, 16, 2, 4, 12, 11 and 9%, with 3% above 80. By branch, counted from the lowest at each wavevector, the first 6 carry 17, 24, 6, 5, 38 and 8%, and the other 6 together 2%.", "These are the 8 modes with the largest shares of the heat on this mesh of 3,971 wavevectors, each with its number of equivalent wavevectors, its frequency, speed and lifetime, and their joint share: branch 2 at q = (1/19, 0, 1/11), ×12, 6 cm⁻¹, 1.3 km/s, 33 ps, 5.5%; branch 5 at q = (1/19, 1/19, 1/11), ×12, 22 cm⁻¹, 2.5 km/s, 5.7 ps, 2.6%; branch 2 at q = (1/19, 0, 0), ×6, 4 cm⁻¹, 0.84 km/s, 55 ps, 2.2%; branch 5 at q = (1/19, 0, 2/11), ×12, 24 cm⁻¹, 2.5 km/s, 3.9 ps, 1.9%; branch 1 at q = (1/19, 0, 0), ×6, 3 cm⁻¹, 0.72 km/s, 48 ps, 1.4%; branch 1 at q = (1/19, 0, 1/11), ×12, 4 cm⁻¹, 0.73 km/s, 23 ps, 1.1%; branch 2 at q = (1/19, 0, 2/11), ×12, 10 cm⁻¹, 1.0 km/s, 13 ps, 1.0%; branch 2 at q = (1/19, 1/19, 1/11), ×12, 7 cm⁻¹, 0.82 km/s, 17 ps, 0.9%. The modes nearest Γ also stand for the longer waves that the mesh misses, so their shares, and those of the lowest frequencies, depend on the mesh. The four-phonon rates are sampled at random, so the lifetime and share of a mode that is scattered mostly that way can be far off.", "It would be the same with one isotope of each element, and the same by relaxation times, which treat every collision as resisting the flow. Tunnelling between modes gives 46% of it, or 0.13 W/(m K), which is left out of the shares of the heat above. Our own correction for the longest sound waves, which phono3py's mesh samples poorly, gives 3% of the conductivity. In grains of 100 nm, whose walls scatter every phonon, it is 0.27 W/(m K), or 96% as much. That includes 0.13 W/(m K) of tunnelling, which was calculated again with the walls' scattering added to the modes' widths. Of the heat in those grains, tunnelling aside, half is carried below 24 cm⁻¹ and nine tenths below 73, and the lowest three branches carry 44%. With tunnelling, the conductivity within such a grain is 0.26 W/(m K) along a, 0.26 along b and 0.28 along c. Tunnelling isn't calculated again for the mean value with one isotope of each element, but is held at 0.13 W/(m K). No value is given without four-phonon scattering, since it came out over three times as high or unphysical, as can happen where a mode has almost no three-phonon decay on the mesh.", "By the fitted force constants, the lowest optical mode at Γ is 13 cm⁻¹, moving the atoms mostly perpendicular to c, with 54% of its kinetic energy on Ag and 46% on I; and the lowest mode of the waves that double the cell, at M, is 12 cm⁻¹, moving the atoms mostly perpendicular to c, with 54% of its kinetic energy on Ag and 46% on I. Under 40 cm⁻¹ the fit can be off by tens of cm⁻¹, and can hide a weak instability. A mode can be low because its atoms are heavy, so these shares needn't show which atom is held most loosely.", "At 300 K its phonons are strongly damped. Heat then also shifts their frequencies, which is left out, and can change the value by a third or more.", "A separate calculation of its harmonic spectrum, by frozen waves, found no imaginary mode at its own wavevectors.", "The remaining notes are on the crystal's structure and ground state.", "The crystal lies 22 meV per atom above another structure of this formula, one from the Materials Project in space group P6_3mc too but with its atoms arranged differently."]}, "run_times": {"this_property": ["Drawing of randomly displaced supercells: 1 s on 4 vCPUs (AMD EPYC).", "r²SCAN+rVV10 single point, 54 runs: from 8 s (28 atoms, 2×2×2 k-mesh) to 24 s (32 atoms, 18 k-points) on 16 vCPUs (AMD EPYC), summing to 11 min.", "r²SCAN+rVV10 single point, 58 runs: from 9 s (16 atoms, 2×2×2 k-mesh) to 39 s (24 atoms, 8 k-points) on 4 vCPUs (AMD EPYC), summing to 20 min.", "r²SCAN DFPT permittivity and Born charges with their ground state (4 atoms, 144 k-points, further k-points of its own for the field's response): 39 s on 4 vCPUs (AMD EPYC).", "phono3py and FourPhonon, phonon Boltzmann transport with three-phonon scattering and randomly sampled four-phonon processes, after a fit of force constants to given forces (4 atoms, 3,971 three-phonon q-points): 3.8 min on 16 vCPUs (AMD EPYC).", "Together these used 5.3 vCPU-hours."]}}